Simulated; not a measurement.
{"formula": "Ag5Ga3", "space_group": "P-4m2", "property": "optical response and colour of a metal", "method": {"name": "r²SCAN", "program": "dft", "known_error": "In our tests on 21 metals, its reflectance near 633 nm missed the measured one by 4 percentage points in the median, but by 19 to 28 in copper, TiN and AuAl₂, and in an earlier test by 38 in VN."}, "notes": ["The spectrum is that of independent particles, without local fields or spin–orbit coupling. The free electrons' damping isn't calculated, but taken as 0.1 eV. The transitions between bands are smeared by 0.1 eV, and their lifetimes, which would smooth peaks and dips, are left out.", "A reflectance is a flat surface's at normal incidence, and the colour is that of its mirror reflection in daylight. They and ε are means over polarisations. The film is free-standing and has that mean ε, and the sunlight is AM1.5G. The sphere is far smaller than the wavelength, and a value for a range is a mean over photon energy.", "r²SCAN puts the filled d bands of Ag too high, so any transitions from them begin too low, in a true metal by some tenths of an eV.", "The lowest plasmon is taken as the first energy at which ε₁ rises through zero with an ε₂ under 2, or under 5 if that zero is sharp. The strongest peak of energy loss can lie far higher. Over 8 eV ε₁ often grazes zero, so the plasmon can be many eV wide, and another zero could have counted. Its energy hasn't been tested against measurement."], "values": {"unscreened_plasma_energy_of_free_electrons_eV": 6.41, "least_unscreened_plasma_energy_over_polarisations_eV": 4.89, "polarisation_of_plasmon_and_onset": "across c", "lowest_plasmon_eV": 10.02, "interband_onset_eV": null, "reflectance_percent": {"450 nm": 74, "550 nm": 73, "633 nm": 73, "650 nm": 74}, "permittivity_at_633_nm": {"ε1": -17, "ε2": 18}, "interband_ε2": {"0.5 eV": 100, "0.75 eV": 75, "1 eV": 70, "1.25 eV": 38, "1.5 eV": 27, "2 eV": 18, "3 eV": 8.3, "5 eV": 3.4}, "plasmonic_quality_−ε1/ε2_at_633_nm": 0.92, "colour_CIELAB": {"L*": 88, "a*": 0, "b*": -1, "C*": 1}, "sunlight_absorbed_by_an_opaque_piece_percent": 22, "daylight_through_a_10_nm_film_percent": 20, "width_of_hyperbolic_range_eV": 0.0, "absorption_of_a_small_sphere_in_water_um2_per_um3": {"400 to 700 nm": 12, "700 to 1350 nm": 2.2}, "mean_interband_ε2_from_800_to_2500_nm": 59}, "structure": {"cell": {"a": 4.092, "c": 8.083}, "sites": [["Ag", "1a", 0, 0, 0], ["Ag", "1b", 0.5, 0.5, 0], ["Ag", "1c", 0.5, 0.5, 0.5], ["Ag", "2g", 0, 0.5, 0.2561], ["Ga", "1d", 0, 0, 0.5], ["Ga", "2g", 0, 0.5, 0.7528]], "relaxed_in": "r²SCAN", "starting_structure": "a calculated one, made by putting other elements into a structure from the Materials Project or the Crystallography Open Database and relaxing it with the learned potential PET-OMat"}, "ground_state": {"method": "r²SCAN", "program": "dft", "energy_above_hull_meV_per_atom": 51, "magnetic_order": "none"}, "notes_on_the_results": {"notes": ["The free electrons' plasma energy is 6.41 eV (7.0 across c and 4.9 along c). The plasmon is given for light polarised across c, where the crystal conducts best. With the transitions between bands, the lowest plasmon lies at 10.02 eV, where that polarisation's ε₁ rises through zero and ε₂, with the free electrons' part, is 1.6.", "For light polarised across c, the ε₂ of the transitions between bands is already over 1 at 0.3 eV, the lowest energy that is looked at, so no onset is given. A clear window, in which it stays under 1 just above the plasmon, is looked for only where the plasmon lies under 5 eV.", "At 633 nm, depending on the polarisation, it reflects 70% across c and 77% along c, a contrast of 7 points.", "The absorption of a small sphere of it in water has no strong, clear peak between 0.5 and 5 eV, but rises to 146 μm² per μm³ by 5 eV. The sphere's plasmon needs ε₁ near −3.5 and a small ε₂.", "From 0.73 eV to 0.82 eV, ε₁ is negative for one polarisation and positive for another. But to count as hyperbolic it has to be larger in size than ε₂ in both, and no such range is 0.05 eV wide. Within that stretch it comes nearest at 0.76 eV, where ε is −92 + 69i across c and 4.2 + 112i along c."]}, "run_times": {"this_property": ["r²SCAN single point with independent-particle optics (8 atoms, 432 k-points, 111 bands, k·p interpolation between the k-points): 91 s on 4 vCPUs (AMD EPYC)."]}}